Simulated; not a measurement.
{"formula": "MnWO4", "space_group": "P2/c", "property": "electronic permittivity and Born charges", "method": {"name": "HSE06 perturbation theory, with the ions held, on the structure from r²SCAN+U (U = 1.7 eV on Mn and 3 eV on W), in its magnetic order", "program": "dft", "known_error": "In our tests of HSE06 on 15 magnetic insulators, beside four in which it gave no value or didn't finish, the electronic permittivity was typically 6% from the measured one, and no crystal's mean error was much over 10%, except in two compounds of Eu, whose values were 20 and 51% too high."}, "notes": ["The indices and the reflectance, at normal incidence, hold well below the gap and above the vibrations, and the polarisability is by Clausius and Mossotti's relation. A single permittivity is a mean over directions, and the single index and the reflectance follow from the mean electronic permittivity. The principal indices are listed lowest first, and the birefringence is their spread.", "Tensors have x along a and y in the plane of a and b, and a Born tensor is that of the atom at its site's listed position, with a row for each direction of the field. An element's sites are numbered in the structure's order.", "The structure's stability wasn't tested in HSE06.", "The values leave out spin–orbit coupling.", "The remaining notes are on the crystal's structure and ground state.", "In our tests on oxides of divalent Mn or Ni, the gap in r²SCAN with a U was mostly too narrow, by up to 1.8 eV.", "r²SCAN+U can choose the wrong magnetic order, or give one to a crystal that really has none."], "structure": {"cell": {"a": 4.824, "b": 5.772, "c": 5, "beta": 91.1}, "sites": [["Mn", "2e", 0, 0.1816, 0.25], ["W", "2f", 0.5, 0.6799, 0.25], ["O", "4g", 0.2483, 0.1263, 0.6048], ["O", "4g", 0.2898, 0.3969, 0.0578]], "relaxed_in": "r²SCAN+U (U = 1.7 eV on Mn and 3 eV on W)", "starting_structure": "a measured one from the Crystallography Open Database"}, "values": {"electronic_permittivity": 4.71, "refractive_index": 2.17, "principal_refractive_indices": [2.103, 2.161, 2.247], "birefringence": 0.144, "reflectance_below_the_gap": 0.136, "electronic_polarisability_Å3_per_formula_unit": 9.19, "electronic_permittivity_tensor": [[4.73, 0, 0.14], [0, 4.42, 0], [0.14, 0, 4.99]], "born_charges_e": [{"site": "Mn", "mean": 2.82, "tensor": [[3.3, 0, 0.01], [0, 2.58, 0], [0.02, 0, 2.6]]}, {"site": "W", "mean": 6.19, "tensor": [[5.35, 0, 0.11], [0, 5.84, 0], [0.36, 0, 7.38]]}, {"site": "O1", "mean": -2.15, "tensor": [[-2.42, -1.22, -0.82], [-1.28, -2.21, -0.6], [-0.99, -0.53, -1.81]]}, {"site": "O2", "mean": -2.36, "tensor": [[-1.9, -0.34, 0.76], [-0.29, -2.0, -0.79], [0.81, -0.96, -3.18]]}]}, "measured": ["Measured: electronic permittivity 6.25 (monoclinic wolframite-type, single crystal, along c, 10 K, polarized infrared reflectivity).", "Measured: electronic permittivity 5.59 (monoclinic wolframite-type, single crystal, along a, 10 K, polarized infrared reflectivity).", "Measured: refractive index 2.22 (huebnerite, at 589 nm).", "Measured: size of the birefringence 0.13 (hübnerite, single crystal, at 589 nm)."], "ground_state": {"method": "r²SCAN+U", "program": "dft", "energy_above_hull_meV_per_atom": 0, "magnetic_order": "antiferromagnetic"}, "run_times": {"this_property": ["HSE06 single point (24 atoms, 18 k-points, spin-polarised): 29 s on 16 vCPUs (AMD EPYC).", "HSE06 DFPT permittivity and Born charges with their ground state (24 atoms, 18 k-points, spin-polarised): 13 min on 32 vCPUs (AMD EPYC).", "Together these used 7.3 vCPU-hours."]}}